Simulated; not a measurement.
{"formula": "YCo4Al", "space_group": "F-43m", "property": "magnetic ground state among collinear orders", "method": {"name": "r²SCAN", "program": "dft", "known_error": "On metals of V to Ni other than oxides and halides in our tests, it told rightly whether a magnet has a net moment or is an antiferromagnet in 82 of 96, made strong magnets' net moments 14% too large on average, and gave moments to 13 of 22 that have no magnetic order. Its competing phases and elements may have used any of our builds. Put on one zero, their energies agreed within 0.13 meV per atom in nine of ten, but about one magnetic run in fifty ended in another state."}, "notes": ["The moments are spins alone, and a site's is that within a sphere whose radius is about 0.4 of its atom's shortest bond.", "Moments that are too large can reverse the polarisation's sign, as they do in iron.", "r²SCAN puts the magnetic metals Cr, Fe and Co too low in energy beside many of their compounds, so one that has been made can seem unstable, most of all where that element is among its competing phases.", "In our tests r²SCAN made most magnetic metals' net moments too large, a few by over half. A weak moment can be several times too large, and even a large one may not be real."], "caution": "Some of these results are doubtful; see the notes after them.", "values": {"magnetic_order": "ferromagnetic", "kind_of_order_is_decided_in_this_method": true, "net_moment_μB_per_formula_unit": 6.12, "magnetisation_T": 0.85, "site_moments_μB": {"Y": -0.22, "Co": 1.77}, "spin_polarisation_at_fermi_level_percent": -70, "list_of_orders": [{"order": "parallel spins", "energy_meV_per_magnetic_atom": 0}, {"order": "spins opposed in 1/4 of the Co–Co pairs at 2.45 Å and half at 4.25 Å", "energy_meV_per_magnetic_atom": 55}, {"order": "spins opposed in 1/3 of the Co–Co pairs at 2.45 Å and 2/3 at 4.25 Å", "energy_meV_per_magnetic_atom": 74}, {"order": "spins opposed in 2/3 of the Co–Co pairs at 2.45 Å and 2/3 at 4.25 Å (1.2 μB on Co)", "energy_meV_per_magnetic_atom": 207}]}, "measured": ["Measured on YAlCo4 (alloy, P6/mmm): ordered moment 1.5 μB (for Co, 2 K, powder neutron diffraction).", "Measured on YAlCo4 (alloy, P6/mmm): ordered moment 1 μB (for Co, 2 K, powder neutron diffraction).", "Measured on YCo4Al (alloy, P6/mmm): saturation moment per atom 0.7 μB (4 K, magnetisation to 9 T)."], "structure": {"cell": {"a": 6.942}, "sites": [["Y", "4a", 0, 0, 0], ["Co", "16e", 0.6247, 0.6247, 0.6247], ["Al", "4c", 0.25, 0.25, 0.25]], "relaxed_in": "r²SCAN", "starting_structure": "a calculated one from the Alexandria database"}, "ground_state": {"method": "r²SCAN", "program": "dft", "energy_above_hull_meV_per_atom": 122}, "notes_on_the_results": {"notes": ["By their coarse meshes of k-points, the list's energies can be several meV off.", "The polarisation is averaged over about 0.1 eV, and is negative since it favours the minority spin.", "Another structure of this formula, one from the Materials Project in space group P-6m2, lies 45 meV per atom below the crystal.", "This is the lowest state found from eight collinear starts. The list's distances and energies, per Co, are from rougher runs with fewer k-points, on the structure relaxed from parallel spins. With the two compared states relaxed and with the full k-points, the best other state lies 45 meV per Co higher. The list leaves out further states, from +94 up."]}}